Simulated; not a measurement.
{"formula": "NaFeO2", "space_group": "Pna2_1", "property": "relaxed structure and formation energy", "method": {"name": "r²SCAN+U (U = 2.5 eV on Fe)", "program": "dft", "known_error": "On oxides and halides with a U in our tests, it missed measured formation enthalpies by 0.03 eV per atom and volumes by 1% on average. Its competing phases and elements may have used any of our builds. Put on one zero, their energies agreed within 0.13 meV per atom in nine of ten, but about one magnetic run in fifty ended in another state."}, "notes": ["The hull is built from a list of measured and predicted phases of these elements, in the same method. Most of those were relaxed by a learned potential and then loosely by DFT, which in a few left the potential's cell as it was.", "The energies of the metals with a U, and of O₂, F₂ and Cl₂, each have a shift that is fitted to measured formation enthalpies.", "A label such as O1 counts that element's sites, in the structure's order.", "The formation energy is relative to bcc Na, Fe's fitted energy and O₂'s fitted energy.", "In our tests on oxides, the gap in r²SCAN with a U missed measured ones by 0.5 eV on average, and was about as often too wide as too narrow.", "r²SCAN+U can choose the wrong magnetic order, or give one to a crystal that really has none."], "structure": {"cell": {"a": 5.693, "b": 7.106, "c": 5.373}, "sites": [["Na", "4a", 0.0765, 0.1223, 0], ["Fe", "4a", 0.0691, 0.6268, 0.0135], ["O", "4a", 0.0452, 0.5897, 0.3575], ["O", "4a", 0.1129, 0.1611, 0.4316]], "relaxed_in": "r²SCAN+U (U = 2.5 eV on Fe)", "before_relaxation": {"source": "a measured one from the Crystallography Open Database", "space_group": "Pna2_1", "cell": {"a": 5.672, "b": 7.136, "c": 5.377}, "sites": [["Na", "4a", 0.084, 0.151, 0], ["Fe", "4a", 0.062, 0.63, 0.011], ["O", "4a", 0.043, 0.584, 0.35], ["O", "4a", 0.12, 0.153, 0.438]]}}, "values": {"formation_energy_eV_per_atom": -1.797, "energy_above_hull_meV_per_atom": 0, "band_gap_eV": 3.57, "gap_is_direct": true, "least_direct_gap_eV": 3.57, "density_g_per_cm3": 3.39, "volume_Å3_per_atom": 13.59, "magnetic_order": "antiferromagnetic", "kind_of_order_is_decided_in_this_method": true, "net_moment_μB_per_formula_unit": 0.0, "dimensions_of_bonding": 3, "is_polar": true, "nearest_neighbours_Å": {"Fe–O": 1.87, "Na–O": 2.29}, "neighbours": {"Na": "5 O (4 at 2.29 to 2.34 and 1 at 3.07 Å) [2 more O at 3.62 to 3.63 Å]", "Fe": "4 O (2 at 1.87 and 2 at 1.88 Å) [FeO₄ tetrahedron]", "O1": "2 Fe at 1.87 Å (126° apart) and 2 Na at 2.29 and 2.30 Å", "O2": "2 Fe at 1.88 Å (125° apart) and 3 Na (1 at 2.31, 1 at 2.34 and 1 at 3.07 Å)"}, "shortest_distances_of_other_pairs_Å": {"Na–Fe": 3.27, "Na–Na": 3.32, "Fe–Fe": 3.33}, "lowest_mixture_of_other_formulas": [{"formula": "Na3Fe5O9", "space_group": "C2/c", "share_of_atoms": 0.654, "formation_energy_eV_per_atom": -1.76, "structure_is_from": "the Materials Project"}, {"formula": "Na7Fe3O8", "space_group": "P-1", "share_of_atoms": 0.346, "formation_energy_eV_per_atom": -1.717, "structure_is_from": "the Materials Project"}], "energy_above_that_mixture_meV_per_atom": -52}, "measured": ["Measured at an unlisted temperature: a = 5.672 Å, b = 7.136 Å and c = 5.377 Å (Bertaut et al., Journal de physique, 1964; COD 1008191). The relaxed volume is 0.1% smaller. In the measured cell, the relaxed fractional coordinates put every atom within 0.21 Å of its measured place.", "Measured: density 3.36 g/cm³ (β, orthorhombic, calculated from X-ray cell).", "Measured: formation enthalpy -698.3 kJ/mol, or -1.809 eV/atom (orthorhombic, 298 K).", "Measured: formation enthalpy -698.3 kJ/mol (orthorhombic, 298 K).", "Measured on NaFeO2 (R-3m): saturation moment per atom 1.25 μB (in a saturating field, pulsed-field magnetization to 25 T).", "Measured: volume 13.60 Å³/atom (diffraction)."], "notes_on_the_results": {"notes": ["DFT reaches this structure both by itself and after a learned potential has taken the relaxation's first steps. No distortion of lower symmetry was looked for, except any that an order of spins or orbitals brings, so the crystal may be unstable against one.", "Through its 5 O, Na shares edges with 2 Na and 2 Fe, and corners with 4 Na (Na–O–Na 95 to 165°) and 6 Fe. Through its 4 O, Fe shares edges with 2 Na, and corners with 6 Na and 4 Fe (Fe–O–Fe 125 to 126°).", "Another structure of this formula, one from the Materials Project in space group R-3m, is level with the crystal, and its volume is about 22% smaller.", "The relaxed crystal is itself among the listed phases, one from the Materials Project, and the Materials Project or the COD lists a sample in its space group.", "Occupations of the d shells' natural orbitals, out of 1 for each spin, with U = 2.5 eV on Fe: Fe, majority 0.99 × 5 and minority 0.23, 0.22 × 2, 0.14, 0.13.", "The band gap is direct, at the zone-boundary point k = (0.5, 0.5, 0.5). Here k is in the reciprocal axes of the conventional cell."]}, "run_times": {"relaxation_and_ground_state": ["r²SCAN+U single point, 3 runs (16 atoms, 48 k-points, spin-polarised): 14 to 19 s each on 4 vCPUs (AMD EPYC), summing to 51 s.", "r²SCAN+U single point, 2 runs (16 atoms, 200 k-points, spin-polarised): 15 to 25 s each on 16 vCPUs (AMD EPYC).", "r²SCAN+U relaxation, 3 runs (16 atoms, spin-polarised): from 9 s to 19 s (both of those: 48 k-points, 5 steps) on 16 vCPUs (AMD EPYC), summing to 37 s.", "r²SCAN+U single point, 8 runs (16 atoms, light settings): from 15 s (48 k-points) to 20 s (48 k-points, spin-polarised) on 4 vCPUs (AMD EPYC), summing to 2.4 min.", "r²SCAN+U single point, 9 runs (spin-polarised, light settings): from 7 s to 14 s (both of those: 32 atoms, 24 k-points) on 16 vCPUs (AMD EPYC), summing to 98 s.", "r²SCAN+U single point with band energies, 2 runs (16 atoms, 200 k-points, spin-polarised): 35 s (bands at 101 k-points) and 52 s (bands at 55 k-points) on 16 vCPUs.", "Together these used 83 vCPU-minutes."]}}